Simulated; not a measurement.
{"formula": "Zr3SiO8", "space_group": "I-42m", "property": "point defect", "of": {"defect": "interstitial Zr"}, "method": {"name": "HSE06 supercell at one k-point, with the atoms held where r²SCAN left them after a search in PBEsol, and corrected for its size", "program": "VASP 6.6.1, with our DFT code for the band gap and the permittivities, and pydefect 0.10.1 for the correction", "known_error": "This sort of defect wasn't checked systematically, but donors' levels deeper than 0.1 eV were 0.3 eV from measured ones on average, and anion vacancies' 0.5 eV."}, "notes": ["Charges from +5 to 0 were calculated, in a supercell of 96 atoms whose images lie 9.9 Å apart. There, at one mean-value k-point, away from Γ, VASP relaxed 14 defect structures with PBEsol, and then, with r²SCAN, the best at each charge that the defect held. A relaxation stops, often at its first step in the second functional, once it is predicted to gain under 4 meV more in the first or 8 meV in the second, and that gain is counted. One that runs out of steps may have up to 50 meV left. The size correction (after Kumagai and Oba) uses a static permittivity of 16 to 24 by axis.", "VASP then ran HSE06 on six of the defect's structures and on the perfect cell, with the atoms held. Those are the states that were stable in r²SCAN or might become so, and the hybrid hasn't tested any other charge. The valence-band top is the perfect cell's highest level, moved by r²SCAN's step from its k-point to the true top, and the gap of 5.7 eV is HSE06's by our DFT code.", "Each charge's spin was chosen in PBEsol, at a k-point that splits degenerate levels, so a higher one may be the true one. Only its likeliest places were calculated, so a lower one may have been missed. Only the nearest neighbours are listed, so longer bonds may be left out.", "The remaining notes are on the crystal's structure and ground state.", "The gap in r²SCAN is typically 20 to 30% too narrow, by our tests."], "caution": "Some of these results are doubtful; see the notes after them.", "values": {"host_band_gap_eV": 5.66, "stable_charges": [5, 4, 2, 1, 0], "further_charges_may_be_stable": true, "transition_levels": [{"charges": "+5/+4", "above_valence_band_eV": 0.11, "below_conduction_band_eV": 5.55}, {"charges": "+4/+2", "above_valence_band_eV": 3.47, "below_conduction_band_eV": 2.18}, {"charges": "+2/+1", "above_valence_band_eV": 4.82, "below_conduction_band_eV": 0.83}, {"charges": "+1/0", "above_valence_band_eV": 4.97, "below_conduction_band_eV": 0.69}]}, "structure": {"cell": {"a": 4.966, "c": 10.455}, "sites": [["Zr", "2a", 0, 0, 0], ["Zr", "4d", 0, 0.5, 0.25], ["Si", "2b", 0, 0, 0.5], ["O", "8i", 0.1893, 0.1893, 0.1613], ["O", "8i", 0.201, 0.201, 0.4161]], "relaxed_in": "r²SCAN", "starting_structure": "a calculated one from the Open Quantum Materials Database"}, "ground_state": {"method": "r²SCAN", "program": "our DFT code", "energy_above_hull_meV_per_atom": 47, "magnetic_order": "none"}, "notes_on_the_results": {"notes": ["As the Fermi level rises through the gap, the defect's charge goes from +5 to +4, then +2, then +1, then 0. (+5/+4) lies 0.11 eV above the valence-band top and 5.55 eV below the conduction-band bottom. (+4/+2) lies 3.47 eV above the valence-band top and 2.18 eV below the conduction-band bottom. It takes more than one electron at once (negative U), and there the charge +3 lies 0.38 eV higher. (+2/+1) lies 4.82 eV above the valence-band top and 0.83 eV below the conduction-band bottom. (+1/0) lies 4.97 eV above the valence-band top and 0.69 eV below the conduction-band bottom. No negative state was found to be stable in the gap.", "Counting from the valence-band top, the study from r²SCAN's energies, in the same gap, has (+5/+4) at 0.35 eV; (+4/+2) at 3.31 eV; (+2/+1) at 4.66 eV; (+1/0) at 4.83 eV.", "At a charge of +4, it has 6 O at 1.94 to 2.32 Å, and one Si atom has moved 1.8 Å away from it. At a charge of +5, with one unpaired electron and 81% of the atoms' spin on two O, it has 7 O at 1.91 to 2.32 Å, and one Si atom has moved 1.8 Å away from it. At a charge of +2, it has 8 O at 2.15 to 2.31 Å. At a charge of +1, with one unpaired electron and 65% of the atoms' spin on three Zr, it has 8 O at 2.16 to 2.38 Å. At a charge of 0, it has 8 O at 2.17 to 2.44 Å.", "Where Zr has a partly filled d or f shell, its levels are less sure, since its structures and spins are r²SCAN's, and a hybrid too can misplace such a shell. No run was made at a negative charge, since the search stops where PBEsol shows no level of the defect's own for more electrons, so such a state isn't ruled out. That near the valence-band top, and at so high a charge, (+5/+4) may not lie in the gap at all, given the error of the correction for the cell's size. At a charge of +5 the correction for the cell's size is 2.8 eV. It takes the charge as a point, and hasn't been tested here at so high a charge, so what rests on that state is less sure than usual.", "The charge +1 is stable by only 0.07 eV, which is within this method's error, so it may not be stable at all. In the study in r²SCAN, the last hole at a charge of +5 is bound hardly more deeply, if at all, than one that traps itself in the perfect crystal, which gains 0.48 eV with its self-interaction avoided. So it may belong or pass to the host, and that charge may not be stable. HSE06 often makes so wide a gap too narrow, by a few tenths of an eV or, in the widest, by over 2 eV, so levels may lie further from one edge or both than is given, and one just inside the true gap may be missed."]}, "run_times": {"this_property": ["Our DFT code, r²SCAN single point (12 atoms, 75 k-points): 5 s on 4 vCPUs (Intel Xeon 6975P-C).", "Our DFT code, HSE06 single point with band energies (12 atoms, 75 k-points, bands at 4 k-points): 84 s on 16 vCPUs (AMD EPYC).", "Our DFT code, r²SCAN single point with band energies (12 atoms, 147 k-points, bands at 4 k-points): 6 s on 4 vCPUs (Intel Xeon 6975P-C).", "Our DFT code, r²SCAN DFPT Γ-point phonons, permittivity and Born charges with their ground state (12 atoms, 75 k-points, further k-points of its own for the field's response): 13 s on 16 vCPUs (AMD EPYC).", "pydefect, finite-size charge corrections, 22 runs: 2 to 3 s each on 4 vCPUs, summing to 55 s.", "Its runs, timed or not, include those on the perfect crystal, and the semilocal search for the defect's structures."]}}